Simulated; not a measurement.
{"formula": "Zn7In6", "space_group": "R-3m", "property": "electric field gradients and quadrupole couplings", "method": {"name": "r²SCAN", "program": "dft", "known_error": "In our tests on 74 crystals, 83 quadrupole couplings of various elements lay typically 10% from the measured ones, and within 25% four times in five, though small ones can be far off."}, "notes": ["The gradients are for atoms at rest. Vzz is the tensor's principal value of largest size. A coupling is the size of eQVzz/h, for the isotope's tabulated quadrupole moment Q (Stone, IAEA, INDC(NDS)-0833, 2021). A site's number counts its element's sites in the structure's order.", "Spin–orbit coupling is left out, which can move the gradients at and beside In. In our tests it moved some heavy elements' by next to nothing, and Bi's in Bi₂Se₃ by over half."], "caution": "Some of these results are doubtful; see the notes after them.", "structure": {"cell": {"a": 4.981, "c": 37.494}, "sites": [["Zn", "3a", 0, 0, 0], ["Zn", "18h", 0.1669, 0.8331, 0.9314], ["In", "6c", 0, 0, 0.1479], ["In", "6c", 0, 0, 0.3544], ["In", "6c", 0, 0, 0.4474]], "relaxed_in": "r²SCAN", "starting_structure": "a calculated one from the Alexandria database"}, "values": {"sites": {"Zn1": {"Vzz_1e21_V_per_m2": null}, "Zn2": {"Vzz_1e21_V_per_m2": 6.38, "asymmetry": 1.0, "isotope": "67Zn", "quadrupole_coupling_size_MHz": 18.8, "highest_NQR_line_MHz": 4.98}, "In1": {"Vzz_1e21_V_per_m2": 6.22, "asymmetry": 0.0, "Vzz_axis": "along c", "isotope": "115In", "quadrupole_coupling_size_MHz": 116, "highest_NQR_line_MHz": 19.3}, "In2": {"Vzz_1e21_V_per_m2": 6.64, "asymmetry": 0.0, "Vzz_axis": "along c", "isotope": "115In", "quadrupole_coupling_size_MHz": 124, "highest_NQR_line_MHz": 20.7}, "In3": {"Vzz_1e21_V_per_m2": 7.45, "asymmetry": 0.0, "Vzz_axis": "along c", "isotope": "115In", "quadrupole_coupling_size_MHz": 139, "highest_NQR_line_MHz": 23.2}}}, "ground_state": {"method": "r²SCAN", "program": "dft", "energy_above_hull_meV_per_atom": 60, "magnetic_order": "none"}, "notes_on_the_results": {"notes": ["In 10²¹ V/m², Vzz comes out as −0.3 (asymmetry 0.00) at Zn1. That isn't given as a value, since it changes much with the k-points.", "At In2, a coarser mesh of k-points changes the gradient by 5%.", "By Löwdin's projections, In1's p orbital along the axis of Vzz holds 0.62 electrons, and the two across it 0.62 each on average; In2's p orbital along the axis of Vzz holds 0.78 electrons, and the two across it 0.93 each on average; In3's p orbital along the axis of Vzz holds 0.66 electrons, and the two across it 0.83 each on average. These counts move charge from anions to cations, so they compare only between sites with like neighbours, and to about 0.03 electron. In our tests an imbalance of under 0.2 electron followed the gradient poorly.", "At Zn2, a coarser mesh of k-points may change the gradient by up to a quarter, or by 0.04 × 10²¹ V/m² where it is small.", "Where the asymmetry is near 1, Vzz's sign and axis say little.", "The remaining notes are on the crystal's structure and ground state.", "The crystal's relaxation moved far from the starting structure."]}, "run_times": {"this_property": ["r²SCAN single point with electric field gradients, 2 runs (13 atoms): 7 s (432 k-points) and 17 s (784 k-points) on 16 vCPUs.", "r²SCAN single point (13 atoms, 432 k-points): 15 s on 16 vCPUs (Intel Xeon).", "Together these used 10 vCPU-minutes."]}}